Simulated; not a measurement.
{"formula": "YThOsGa", "space_group": "Amm2", "property": "electric field gradients and quadrupole couplings", "method": {"name": "r²SCAN", "program": "dft", "known_error": "These runs use's own PAW data, which differ from the ground state's."}, "notes": ["The gradients are for atoms at rest. Vzz is the tensor's principal value of largest size. A coupling is the size of eQVzz/h, for the isotope's tabulated quadrupole moment Q (Stone, IAEA, INDC(NDS)-0833, 2021).", "Spin–orbit coupling is left out, which can move the gradients at and beside Th and Os. In our tests it moved some heavy elements' by next to nothing, and Bi's in Bi₂Se₃ by over half.", "We haven't compared a gradient at Th and Os with measurement, so the known error doesn't cover it."], "caution": "Some of these results are doubtful; see the notes after them.", "structure": {"cell": {"a": 3.945, "b": 4.146, "c": 11.436}, "sites": [["Y", "2a", 0, 0, 0], ["Th", "2b", 0.5, 0, 0.2741], ["Os", "2a", 0, 0, 0.7288], ["Ga", "2b", 0.5, 0, 0.5721]], "relaxed_in": "r²SCAN", "starting_structure": "a calculated one from the Alexandria database"}, "values": {"sites": {"Y": {"Vzz_1e21_V_per_m2": 4.51, "asymmetry": 0.83}, "Th": {"Vzz_1e21_V_per_m2": -20.2, "asymmetry": 0.89, "isotope": "229Th", "quadrupole_coupling_size_MHz": 1521, "highest_NQR_line_MHz": 409}, "Os": {"Vzz_1e21_V_per_m2": -34.8, "asymmetry": 0.19, "Vzz_axis": "along c", "isotope": "189Os", "quadrupole_coupling_size_MHz": 724, "highest_NQR_line_MHz": 364}, "Ga": {"Vzz_1e21_V_per_m2": 0.57, "asymmetry": 0.99, "isotope": "69Ga", "quadrupole_coupling_size_MHz": 2.37, "highest_NQR_line_MHz": 1.36}}}, "ground_state": {"method": "r²SCAN", "program": "dft", "energy_above_hull_meV_per_atom": 2, "magnetic_order": "none"}, "notes_on_the_results": {"notes": ["By Löwdin's projections in the DFT code, Os's d orbitals hold 7.13 electrons, and dxy + dx²−y² − (dxz + dyz)/2 − dz² is +0.11, with z along the axis of Vzz. These counts move charge from anions to cations, so they compare only between sites with like neighbours, and to about 0.03 electron. A positive imbalance makes Vzz more positive, but uneven p orbitals, which aren't counted, often outweigh it.", "At Y, Th and Ga, a coarser mesh of k-points may change the gradient by up to a quarter, or by 0.04 × 10²¹ V/m² where it is small.", "Where the asymmetry is near 1, Vzz's sign and axis say little."]}, "run_times": {"this_property": ["r²SCAN single point with electric field gradients (4 atoms, 10,800 k-points): 97 s on 16 vCPUs (Intel Xeon).", "r²SCAN single point with electric field gradients on a coarser k-mesh as a check (4 atoms, 4,116 k-points): 78 s on 4 vCPUs (Intel Xeon).", "r²SCAN single point (4 atoms, 2,304 k-points): 89 s on 4 vCPUs (Intel Xeon).", "Together these used 37 vCPU-minutes."]}}